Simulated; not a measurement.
{"formula": "Pd2HfSb", "space_group": "P4/mmm", "property": "Mössbauer parameters", "of": {"nucleus": "121Sb"}, "method": {"name": "r²SCAN", "program": "dft", "known_error": "In our tests its isomer shifts missed 16 measured ones by 0.5 mm/s on average, and its quadrupole couplings missed 83 measured ones of various elements, three of them Sb's, by 10% in the median."}, "notes": ["The parameters are for atoms at rest. Velocities are for the γ ray of 37.13 keV. The coupling is eQVzz, for the ground level's tabulated quadrupole moment Q of −543 mb (Stone, IAEA, INDC(NDS)-0833, 2021).", "The isomer shift is against InSb, from the density at the nucleus by a straight line that is fitted to the measured shifts of 16 sites. In our tests that line put InSb itself at +0.47 mm/s, and not at zero. How well it ranks similar crystals hasn't been tested.", "Spin–orbit coupling is left out, which can move the gradients at and beside Hf and Sb. In our tests it moved some heavy elements' by next to nothing, and Bi's in Bi₂Se₃ by over half."], "caution": "The crystal's structure or ground state is in some doubt; see the notes after the results.", "structure": {"cell": {"a": 3.557, "c": 5.894}, "sites": [["Pd", "2g", 0, 0, 0.23], ["Hf", "1c", 0.5, 0.5, 0], ["Sb", "1d", 0.5, 0.5, 0.5]], "relaxed_in": "r²SCAN", "starting_structure": "a calculated one from the Alexandria database"}, "values": {"sites": {"Sb": {"isomer_shift_mm_per_s": -1.54, "quadrupole_coupling_mm_per_s": 12.29, "Vzz_1e21_V_per_m2": -28.0, "asymmetry": 0, "Vzz_axis": "along c (towards a neighbouring Hf)"}}}, "ground_state": {"method": "r²SCAN", "program": "dft", "energy_above_hull_meV_per_atom": 155, "magnetic_order": "none"}, "notes_on_the_results": {"notes": ["By Löwdin's projections, Sb's valence shell holds 1.69 s and 3.48 p electrons, of which the p orbital along the axis of Vzz holds 1.31 electrons, and the two across it 1.09 each on average. These counts move charge from anions to cations, so they compare only between sites with like neighbours, and to about 0.03 electron. In our tests such counts followed large changes of a gradient, but not always those of about 10%. In a few test crystals an s electron was worth about −19 mm/s of shift, and a p electron +1.", "The remaining notes are on the crystal's structure and ground state.", "Another structure of this formula, one built by analogy with a form of Ni₂HfSb, in space group P6_3/mmc, lies 25 meV per atom below the crystal."]}, "run_times": {"this_property": ["r²SCAN single point with electric field gradients (4 atoms, 13,312 k-points): 32 s on 16 vCPUs (Intel Xeon).", "r²SCAN single point with electric field gradients (4 atoms, 5,120 k-points): 56 s on 4 vCPUs (Intel Xeon).", "r²SCAN single point (4 atoms, 2,704 k-points): 47 s on 4 vCPUs (Intel Xeon).", "Together these used 15 vCPU-minutes."]}}